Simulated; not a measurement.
{"formula": "La2NiInO6", "space_group": "P2_1/c", "property": "magnetic ground state among collinear orders", "method": {"name": "r²SCAN+U (U = 2.4 eV on Ni)", "program": "dft", "known_error": "On oxides and halides with a U in our tests, it told rightly whether a magnet has a net moment or is an antiferromagnet in 158 of 184, missed measured ordered moments by 0.3 μB on average, and gave an order to 10 of 11 that really have none. Its competing phases and elements may have used one too. Put on one zero, their energies agreed within 0.13 meV per atom in nine of ten, but about one magnetic run in fifty ended in another state."}, "notes": ["The moments are spins alone, and a site's is that within a sphere whose radius is about 0.4 of its atom's shortest bond.", "A label such as O1 counts that element's sites, in the structure's order.", "In our tests on oxides, the gap in r²SCAN with a U missed measured ones by 0.5 eV on average, and was about as often too wide as too narrow."], "caution": "Some of these results are doubtful; see the notes after them.", "structure": {"cell": {"a": 5.577, "b": 5.589, "c": 9.772, "beta": 122.52}, "sites": [["La", "4e", 0.2329, 0.0387, 0.7455], ["Ni", "2a", 0, 0, 0], ["In", "2d", 0.5, 0, 0.5], ["O", "4e", 0.1466, 0.2263, 0.4501], ["O", "4e", 0.2161, 0.7014, 0.4471], ["O", "4e", 0.3424, 0.0218, 0.2501]], "relaxed_in": "r²SCAN+U (U = 2.4 eV on Ni)", "starting_structure": "a calculated one from the Alexandria database"}, "values": {"magnetic_order": "ferromagnetic", "kind_of_order_is_decided_in_this_method": true, "net_moment_μB_per_formula_unit": 1.0, "magnetisation_T": 0.091, "site_moments_μB": {"Ni": 1.06, "O1": -0.05, "O2": -0.05, "O3": 0.04}, "list_of_orders": [{"order": "parallel spins", "energy_meV_per_magnetic_atom": 0}, {"order": "spins opposed in 1/4 of the Ni–Ni pairs at 5.58 Å and none at 5.63 Å", "energy_meV_per_magnetic_atom": 3.1}, {"order": "spins opposed in none of the Ni–Ni pairs at 5.58 Å and half at 5.63 Å", "energy_meV_per_magnetic_atom": 5.6}, {"order": "spins opposed in half of the Ni–Ni pairs at 5.58 Å and half at 5.63 Å", "energy_meV_per_magnetic_atom": 6.0}, {"order": "spins opposed in all of the Ni–Ni pairs at 5.58 Å and half at 5.63 Å", "energy_meV_per_magnetic_atom": 7.1}]}, "ground_state": {"method": "r²SCAN+U", "program": "dft", "energy_above_hull_meV_per_atom": 52}, "notes_on_the_results": {"notes": ["By their coarse meshes of k-points, the list's energies can be several meV off.", "This is the lowest state found from ten collinear starts. The list's distances and energies, per Ni, are from rougher runs with fewer k-points, on the structure relaxed from parallel spins. With the two compared states relaxed and with the full k-points, the best other state of short period (spins opposed in half of the pairs at 5.58 Å and none at 5.63 Å) lies 6.0 meV per Ni higher. An order that turns over less often, as with two layers up and two down, lies closer to parallel spins, at +3.1 meV per Ni with the full k-points, but isn't counted as the best other state. At least one more order whose period is longer than the shortest in its direction lies closer too, and isn't counted either. The gap depends on the magnetic order: on the k-points of the final runs in r²SCAN+U, an order with opposed spins at +6.0 meV per Ni has a gap about 0.4 eV wider than the given order's. The list leaves out further states, from +6.2 up.", "The electrons with a U may settle in several states, and this is the lowest that a search found in this cell. A run that starts from free atoms' orbitals, with high parallel spins, ends instead in another insulating state with moments of 2.0 μB. That lies 59 meV per atom above the lowest state that a search of the orbitals finds, with both on a starting guess that a learned potential had relaxed and DFT hadn't."]}}